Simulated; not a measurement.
{"formula": "K2SrPaSe4", "space_group": "P2/m", "property": "band gap", "method": {"name": "HSE06, without phonons or spin–orbit coupling", "program": "dft", "known_error": "We have no test on such magnets, and in our tests on four magnetic dioxides of actinides HSE06 missed the measured gap by 0.3 eV on average."}, "notes": ["Whether the gap is direct is judged in the zone of the magnetic cell, which is twice as large as the crystal's primitive cell and folds its bands.", "Spin–orbit coupling, which is left out, splits a partly filled f shell, and may change this gap markedly.", "The remaining notes are on the crystal's structure and ground state.", "Few compounds of Pa have been made, so a missing competing phase is likelier than usual.", "A partly filled 5f shell has several states in r²SCAN, and a calculation can end in one that is up to 0.1 eV per atom above the lowest, with another gap and another ranking of the magnetic orders.", "r²SCAN puts the filled 5f levels of protactinium too high and the empty ones too low, so the real gap may be much wider than r²SCAN's.", "r²SCAN+rVV10 can choose the wrong magnetic order, or give one to a crystal that really has none."], "caution": "The crystal's structure or ground state is in some doubt; see the notes after the results.", "structure": {"cell": {"a": 7.577, "b": 4.361, "c": 7.93, "beta": 108.33}, "sites": [["K", "1a", 0, 0, 0], ["K", "1e", 0.5, 0.5, 0], ["Sr", "1f", 0, 0.5, 0.5], ["Pa", "1g", 0.5, 0, 0.5], ["Se", "2m", 0.2616, 0, 0.7143], ["Se", "2n", 0.28, 0.5, 0.2888]], "relaxed_in": "r²SCAN+rVV10", "starting_structure": "a calculated one from the Alexandria database"}, "values": {"band_gap_eV": 2.29, "gap_type": "indirect, but nearly direct", "least_direct_gap_eV": 2.3, "band_gap_with_spin_orbit_eV": null}, "ground_state": {"method": "r²SCAN+rVV10", "program": "dft", "energy_above_hull_meV_per_atom": 9, "band_gap_eV": 0.86, "band_gap_with_spin_orbit_eV": 0.7, "magnetic_order": "antiferromagnetic"}, "notes_on_the_results": {"notes": ["HSE06 with spin–orbit coupling isn't set up here for magnets. The change that the coupling makes in r²SCAN+rVV10 would leave a gap of 2.13 eV, but what it does to this partly filled shell there needn't hold in HSE06.", "The remaining notes are on the crystal's structure and ground state.", "The ground state's moments on protactinium are the spins alone, without the orbital moments that spin–orbit coupling brings. The real moments on protactinium, and their order, may be quite different, or they may vanish."]}, "run_times": {"this_property": ["HSE06 single point with band energies (16 atoms, 20 k-points, bands at 7 k-points, spin-polarised): 13 min on 16 vCPUs (Intel Xeon).", "HSE06 single point with band energies (16 atoms, 20 k-points, bands at 7 k-points, spin-polarised): 16 min on 32 vCPUs (Intel Xeon).", "PBEsol+U single point, 3 runs (16 atoms, 6 k-points, spin-polarised): 16 to 70 s each on 4 vCPUs (Intel Xeon), summing to 2.0 min.", "PBEsol+U search for the lowest filling of the orbitals (16 atoms, 6 k-points, spin-polarised, light settings): 5.2 min on 4 vCPUs (Intel Xeon).", "Together these used 12 vCPU-hours."]}}